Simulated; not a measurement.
{"formula": "LaCeSiCl2", "space_group": "P3m1", "property": "magnetic ground state among collinear orders", "method": {"name": "r²SCAN+rVV10", "program": "dft", "known_error": "On compounds of Ce, Yb and the actinides in our tests, it told rightly whether a magnet has a net moment or is an antiferromagnet in 29 of 41, and gave moments to 30 of 43 that have no magnetic order. Its competing phases and elements may have used any of our builds. Put on one zero, their energies agreed within 0.13 meV per atom in nine of ten, but about one magnetic run in fifty ended in another state."}, "notes": ["The moments are spins alone, and a site's is that within a sphere whose radius is about 0.4 of its atom's shortest bond.", "r²SCAN leaves the 4f electron of trivalent Ce at the Fermi level, which can make an insulator a metal. A partly filled 4f shell has several states in r²SCAN, and a calculation can end in one that is up to 0.1 eV per atom above the lowest.", "Beside the open 4f shell of trivalent Ce, Eu or Yb, the gap in r²SCAN+rVV10 usually opens at the 4f levels, and was 4 to 8 times too narrow in our tests on five oxides.", "The moment on Ce is the spin alone, without the orbital moment, which opposes the spin and is usually larger."], "caution": "Some of these results are doubtful; see the notes after them.", "values": {"magnetic_order": "antiferromagnetic", "kind_of_order_is_decided_in_this_method": true, "net_moment_μB_per_formula_unit": 0.0, "site_moments_μB": {"Ce": [1.02, -1.02]}, "list_of_orders": [{"order": "the ground state's order (spins opposed in 2/3 of the Ce–Ce pairs at 4.39 Å and none at 8.66 Å)", "energy_meV_per_magnetic_atom": -1.1}, {"order": "spins opposed in 2/3 of the Ce–Ce pairs at 4.39 Å and all at 8.66 Å", "energy_meV_per_magnetic_atom": -1.1}, {"order": "spins opposed in none of the Ce–Ce pairs at 4.39 Å and all at 8.66 Å", "energy_meV_per_magnetic_atom": 0.0}, {"order": "parallel spins", "energy_meV_per_magnetic_atom": 0}]}, "structure": {"cell": {"a": 4.387, "c": 8.658}, "sites": [["La", "1a", 0, 0, 0], ["Ce", "1b", "1/3", "2/3", 0.3916], ["Si", "1c", "2/3", "1/3", 0.1975], ["Cl", "1a", 0, 0, 0.5578], ["Cl", "1b", "1/3", "2/3", 0.8264]], "relaxed_in": "r²SCAN+rVV10", "starting_structure": "a calculated one from the Open Quantum Materials Database"}, "ground_state": {"method": "r²SCAN+rVV10", "program": "dft", "energy_above_hull_meV_per_atom": 22}, "notes_on_the_results": {"notes": ["By their coarse meshes of k-points, the list's energies can be several meV off.", "The crystal's relaxation moved far from the starting structure.", "Spins are opposed in 2/3 of the Ce–Ce pairs at 4.39 Å. The spins form alternating (100) layers, 3.8 Å apart.", "This is the lowest state found from eight collinear starts. The list's distances and energies, per Ce, are from rougher runs with fewer k-points, on the structure relaxed from parallel spins. With the two compared states relaxed and with the full k-points, this state lies 1.2 meV per Ce below parallel spins. The list leaves out the state without moments, which lies at +505."]}}